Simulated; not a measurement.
{"formula": "NiTa4Te4", "space_group": "Pbam", "property": "electric field gradients and quadrupole couplings", "method": {"name": "r²SCAN+rVV10", "program": "our DFT code", "known_error": "In our tests on 74 crystals, none a known magnet or with a U, 83 quadrupole couplings lay typically 10% from the measured ones, but small ones can be far off, and in four salts with nearly degenerate d orbitals Fe's Mössbauer splittings were mostly 1.6 to 3 times too large."}, "notes": ["The gradients are for atoms at rest. Vzz is the tensor's principal value of largest size. A coupling is the size of eQVzz/h, for the isotope's tabulated quadrupole moment Q (Stone, IAEA, INDC(NDS)-0833, 2021). A site's number counts its element's sites in the structure's order.", "Spin–orbit coupling is left out, which can move the gradients at and beside Ta and Te. In our tests it moved some heavy elements' by next to nothing, and Bi's in Bi₂Se₃ by over half.", "The gradient at Ni is less sure than the known error says. In our repeats of gradients over 0.3 × 10²¹ V/m² that passed our other checks, our DFT code's and VASP's sizes differed by over a quarter at 17 of 48 sites of Ni and 12 of 44 of Ir, against 4% of all others."], "caution": "Some of these results are doubtful; see the notes after them.", "structure": {"cell": {"a": 10.655, "b": 18.368, "c": 4.728}, "sites": [["Ni", "4e", 0, 0, 0.2501], ["Ta", "4g", 0.0621, 0.1204, 0], ["Ta", "4g", 0.2096, 0.9657, 0], ["Ta", "4h", 0.1046, 0.8902, 0.5], ["Ta", "4h", 0.1911, 0.061, 0.5], ["Te", "4g", 0.1703, 0.605, 0], ["Te", "4g", 0.1777, 0.8122, 0], ["Te", "4h", 0.1021, 0.2078, 0.5], ["Te", "4h", 0.1416, 0.4387, 0.5]], "relaxed_in": "r²SCAN+rVV10", "starting_structure": "a calculated one from the Materials Project"}, "values": {"sites": {"Ni": {"Vzz_1e21_V_per_m2": 6.64, "asymmetry": 0.01, "Vzz_axis": "along c (towards a neighbouring Ni)", "isotope": "61Ni", "quadrupole_coupling_size_MHz": 26.0, "highest_NQR_line_MHz": 13.0}, "Ta1": {"Vzz_1e21_V_per_m2": 16.6, "asymmetry": 0.88, "isotope": "181Ta", "quadrupole_coupling_size_MHz": 1273, "highest_NQR_line_MHz": 250}, "Ta2": {"Vzz_1e21_V_per_m2": 16.2, "asymmetry": 0.9, "isotope": "181Ta", "quadrupole_coupling_size_MHz": 1245, "highest_NQR_line_MHz": 244}, "Ta3": {"Vzz_1e21_V_per_m2": 17.3, "asymmetry": 0.81, "isotope": "181Ta", "quadrupole_coupling_size_MHz": 1326, "highest_NQR_line_MHz": 264}, "Ta4": {"Vzz_1e21_V_per_m2": -16.0, "asymmetry": 0.93, "isotope": "181Ta", "quadrupole_coupling_size_MHz": 1224, "highest_NQR_line_MHz": 238}, "Te1": {"Vzz_1e21_V_per_m2": 11.3, "asymmetry": 0.58}, "Te2": {"Vzz_1e21_V_per_m2": 11.6, "asymmetry": 0.83}, "Te3": {"Vzz_1e21_V_per_m2": 11.6, "asymmetry": 0.87}, "Te4": {"Vzz_1e21_V_per_m2": 11.4, "asymmetry": 0.55}}}, "ground_state": {"method": "r²SCAN+rVV10", "program": "our DFT code", "energy_above_hull_meV_per_atom": 0, "magnetic_order": "ferromagnetic", "kind_of_order_is_decided_in_this_method": false}, "notes_on_the_results": {"notes": ["The run for the nuclei lost most of the crystal's weak moments, so its values aren't those of the magnetic state.", "At Ni, a coarser mesh of k-points changes the gradient by 10%.", "By Löwdin's projections, Ni's d orbitals hold 8.65 electrons, and dxy + dx²−y² − (dxz + dyz)/2 − dz² is +0.09, with z along the axis of Vzz. These counts move charge from anions to cations, so they compare only between sites with like neighbours, and to about 0.03 electron. A positive imbalance makes Vzz more positive, but uneven p orbitals, which aren't counted, often outweigh it.", "At Ta1, Ta2, Ta3, Ta4, Te1, Te2, Te3 and Te4, a coarser mesh of k-points may change the gradient by up to a quarter, or by 0.04 × 10²¹ V/m² where it is small.", "Where the asymmetry is near 1, Vzz's sign and axis say little.", "The remaining notes are on the crystal's structure and ground state.", "The magnetic order is undecided, since the lowest states are too close to rank with confidence. DFT often gives a metal weak moments that the real one lacks, so this one's may not be real."]}, "run_times": {"this_property": ["Our DFT code, r²SCAN+rVV10 single point with electric field gradients, 2 runs (36 atoms, spin-polarised): 15 min (72 k-points) and 24 min (165 k-points) on 32 vCPUs (Intel Xeon).", "Our DFT code, r²SCAN+rVV10 single point (36 atoms, 112 k-points, spin-polarised): 13 min on 16 vCPUs (AMD EPYC).", "Together these used 24 vCPU-hours."]}}